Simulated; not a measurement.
{"material": "amorphous Zr₄₅Ta₃₇Ti₁₈ oxide", "family": "amorphous high-κ oxides", "design": {"base": "Zr", "second": "Ta", "second_percent": 37, "third": "Ti", "third_percent": 18, "fourth": null, "fourth_percent": 0, "nitrogen": 0}, "nominal_atomic_percent": {"O": 68.6, "Ta": 11.62, "Ti": 5.65, "Zr": 14.13}, "method": "The learned potential PET-MAD-S 1.6 cooled 6 melts of about 102 atoms (starting temperature 4100 to 4400 K) at 90 to 97 K/ps, with its pressure corrected to DFT's, to 45% of their starting temperature, and then to 300 K in a few ps. r²SCAN+rVV10 then relaxed each glass's atoms and volume at 0 K. Springs kept the hot anions from pairing. So fast a quench leaves more disorder than a real glass has, and the composition may really crystallise or unmix. VASP then calculated the cells in r²SCAN+rVV10 at one k-point, without spin. A cell counts as relaxed if no force is over 0.15 eV/Å. A learned potential proposes how the ions follow a strain or a field, and directions in which it slides are pinned. That can leave one cell's modulus a fifth too high. The moduli are Voigt's averages, an upper bound. Neighbours are counted within 1.32 times the cation's usual distance to its three nearest anions, and their means are over the cations. The mean bond length averages each kind of bond's median. The formation energy is from the elements' crystals and molecules, whose runs had their own cutoff and k-meshes, with no correction. The electrons' responses are plain r²SCAN's. The spectrum is of independent electrons on a finer mesh, with the empty bands raised by HSE06's shift. Tauc's line is fitted where α is 30,000 to 200,000 per cm, and no gap is given where it ends well below the cells' lowest transitions. The index is at 633 nm, from ε∞ in a finite field, with that spectrum's dispersion.", "check_against_measurements": {"summary": "Against measurements on dense films and bulk glasses of oxides and oxynitrides, this method's mean error, and its root-mean-square error in a change, were: density 1% low and 5% (45 cases); Young's modulus 18% low and 21% (29 cases); index 1% high and 3% (34 cases); dielectric constant κ 3% low and 37% (76 cases); Tauc gap 13% low and 23% (31 cases, and 1 with no value). Over amorphous materials of all sorts, they were 1% high and 2% for 50 bond lengths, and 1% high and 13% for 53 coordination numbers. No formation energy or thermal conductivity was compared.", "properties": {"density": {"bar": "met", "least_change_taken_as_resolved": "12%"}, "Young's modulus": {"bar": "missed, with an error in a change of 21% (23% among films), against a bar of 11% and 64% for predicting no change", "least_change_taken_as_resolved": "26%"}, "refractive index": {"bar": "missed, with an error in a change of 4.1% among films, against a bar of 3.5% and 19% for predicting no change", "least_change_taken_as_resolved": "7%"}, "dielectric constant κ": {"bar": "missed, with an error in a change of 37% (45% among films), against a bar of 15% and 90% for predicting no change", "least_change_taken_as_resolved": "57%"}, "Tauc gap": {"bar": "missed, with an error in a change of 23%, against a bar of 9% and 39% for predicting no change", "least_change_taken_as_resolved": "26%"}, "mean bond length": {"bar": "missed, with an error in a change of 2.7% among films, against a bar of 2% and 22% for predicting no change", "least_change_taken_as_resolved": "4%"}, "mean coordination number": {"bar": "missed, with an error in a change of 13% (15% among films), against a bar of 10% and 69% for predicting no change", "least_change_taken_as_resolved": "17%"}}}, "known_limit": "In the comparison with measurements, five of nine films with much La or Zr had a calculated κ of 1.6 to 1.8 times the measured one, though two of LaLuO₃ had a third too little. So a rise in κ that comes from adding either may not be real.", "density_g_per_cm3": {"mean": 6.181, "standard_error": 0.054, "cells": 6}, "youngs_modulus_gpa": {"mean": 106.97, "standard_error": 4.424, "cells": 6}, "refractive_index": {"mean": 2.174, "standard_error": 0.015, "cells": 4}, "static_dielectric_constant": {"mean": 21.662, "standard_error": 0.664, "cells": 4}, "tauc_gap_ev": {"mean": 4.58, "standard_error": 0.005, "cells": 4}, "mean_coordination": {"mean": 5.984, "standard_error": 0.034, "cells": 6}, "mean_bond_length_angstrom": {"mean": 2.039, "standard_error": 0.003, "cells": 6}, "formation_energy_ev_per_atom": {"mean": -3.334, "standard_error": 0.004, "cells": 6}, "reuss_lower_bound_on_youngs_modulus_gpa": 92.861, "neighbours": {"O": {"Ta": {"number": 0.99, "median_distance_angstrom": 1.976}, "Ti": {"number": 0.429, "median_distance_angstrom": 1.906}, "Zr": {"number": 1.317, "median_distance_angstrom": 2.13}}, "Ta": {"O": {"number": 5.778, "median_distance_angstrom": 1.976}}, "Ti": {"O": {"number": 5.294, "median_distance_angstrom": 1.906}}, "Zr": {"O": {"number": 6.43, "median_distance_angstrom": 2.13}}}, "spectrum": {"note": "Near and below the gap it includes the defect states that so fast a quench leaves.", "photon_energy_ev": [3.6, 4.1, 4.6, 5.1, 5.6, 6.1, 6.6, 7.1, 7.6], "epsilon_2": [0.0, 0.0, 0.025, 0.609, 2.115, 3.831, 5.153, 5.76, 5.821]}, "notes_on_the_results": {"remarks": ["HSE06's highest filled and lowest empty levels at Γ, which may be a defect's, lie 4.55, 4.52, 4.53, 4.66 eV apart in the cells. It puts the six levels on each side of the gap 1.19 eV further apart, on average, than r²SCAN does.", "Tauc's line is fitted to the cells' mean r²SCAN spectrum of independent electrons, raised by that much, where α is 30,000 to 200,000 cm⁻¹. α first reaches 10,000 cm⁻¹ at 4.80 eV and 100,000 cm⁻¹ at 5.30 eV.", "The cells' own indices are 2.212, 2.156, 2.145, 2.182, and those cells' mean density is 6.131 g/cm³."]}, "run_times": ["melt and quench on the learned potential PET-MAD-S 1.6 (with VASP's single points, to correct its pressure), 6 runs (102 atoms): 5,023 to 6,308 s each on 4 vCPUs (Intel Xeon).", "r²SCAN+rVV10 relaxation in VASP, 6 runs (102 atoms): 564 to 2,060 s each on 16 vCPUs (AMD EPYC).", "r²SCAN response to a field in VASP, 4 runs (102 atoms): 2,220 to 3,592 s each on 16 vCPUs (AMD EPYC).", "r²SCAN+rVV10 force constants in VASP, 4 runs (102 atoms): 795 to 1,128 s each on 16 vCPUs (AMD EPYC).", "r²SCAN+rVV10 elastic constants in VASP, 6 runs (102 atoms): 993 to 1,865 s each on 16 vCPUs (AMD EPYC).", "HSE06 levels in VASP, 4 runs (102 atoms): 185 to 351 s each on 16 vCPUs (AMD EPYC, Intel Xeon).", "r²SCAN optical spectrum in VASP, 4 runs (102 atoms): 803 to 1,073 s each on 16 vCPUs (AMD EPYC, Intel Xeon)."]}